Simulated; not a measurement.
{"formula": "Zr5Ti7O24", "space_group": "Pc", "property": "spin–orbit splittings at the band edges", "method": {"name": "r²SCAN with spin–orbit coupling", "program": "dft", "known_error": "In our tests on 11 semiconductors with no atom heavier than tellurium, r²SCAN's split-off energies were typically 5% under the measured ones (in Carrier and Wei, arXiv:cond-mat/0403409), while its gaps are usually too narrow, and its spin splittings have had only one test against measurement (Sakano et al., arXiv:1205.3005)."}, "notes": ["The bands, and so the gap, were made self-consistent with spin–orbit coupling, with no atom moved.", "Coordinates of k are in the reciprocal axes of the conventional cell.", "The remaining notes are on the crystal's structure and ground state.", "In a wide-gap oxide of Ti, V, Nb, Ta, Mo or W, the gap in r²SCAN is typically 0 to 15% below the measured edge of absorption, by our tests."], "values": {"r²SCAN_gap_without_the_coupling_eV": 3.58, "r²SCAN_gap_with_the_coupling_eV": 3.58, "valence_top_at": "Γ", "conduction_bottom_at": "zone-boundary point k = (0, 0.5, 0)", "valence_spin_splitting_meV": 0, "valence_spin_splitting_coefficient_α_eV_Å": "under 0.05", "conduction_spin_splitting_meV": 0, "conduction_spin_splitting_coefficient_α_eV_Å": "under 0.05"}, "structure": {"cell": {"a": 5.352, "b": 14.392, "c": 11.375, "beta": 118.16}, "sites": [["Zr", "2a", 0, 0.0793, 0], ["Zr", "2a", -0.0001, 0.2516, 0.466], ["Zr", "2a", 0.2874, 0.2568, 0.2207], ["Zr", "2a", 0.4994, 0.2549, 0.9707], ["Zr", "2a", 0.7786, 0.251, 0.7159], ["Ti", "2a", 0.2982, 0.4179, 0.6835], ["Ti", "2a", 0.3534, 0.0835, 0.7489], ["Ti", "2a", 0.4155, 0.4204, 0.4347], ["Ti", "2a", 0.4724, 0.0847, 0.4928], ["Ti", "2a", 0.8022, 0.4223, 0.1843], ["Ti", "2a", 0.8403, 0.0845, 0.2418], ["Ti", "2a", 0.9175, 0.419, 0.9337], ["O", "2a", 0.0141, 0.3302, 0.6259], ["O", "2a", 0.0565, 0.34, 0.328], ["O", "2a", 0.072, 0.0065, 0.1698], ["O", "2a", 0.0834, 0.3317, 0.8738], ["O", "2a", 0.0777, 0.0225, 0.4038], ["O", "2a", 0.1894, 0.4887, 0.5177], ["O", "2a", 0.1939, 0.1678, 0.8156], ["O", "2a", 0.198, 0.4902, 0.2686], ["O", "2a", 0.2263, 0.1692, 0.3536], ["O", "2a", 0.2847, 0.1814, 0.065], ["O", "2a", 0.3235, 0.1621, 0.6029], ["O", "2a", 0.4477, 0.3372, 0.5779], ["O", "2a", 0.5115, 0.3382, 0.1253], ["O", "2a", 0.5539, 0.3383, 0.8287], ["O", "2a", 0.5504, 0.0024, 0.6509], ["O", "2a", 0.5774, 0.0079, 0.909], ["O", "2a", 0.5922, 0.3347, 0.3775], ["O", "2a", 0.6928, 0.4904, 0.0182], ["O", "2a", 0.6956, 0.4869, 0.7674], ["O", "2a", 0.6945, 0.1738, 0.3105], ["O", "2a", 0.7139, 0.1636, 0.8478], ["O", "2a", 0.7669, 0.1699, 0.5606], ["O", "2a", 0.8276, 0.1657, 0.1039], ["O", "2a", 0.9457, 0.339, 0.0776]], "relaxed_in": "r²SCAN", "starting_structure": "a calculated one from the Materials Project"}, "ground_state": {"method": "r²SCAN", "program": "dft", "energy_above_hull_meV_per_atom": 13, "magnetic_order": "none"}, "notes_on_the_results": {"notes": ["Without the coupling, neither edge is a threefold level that lies clear of the other bands, so no split-off energy is given.", "Spins at the valence edge: the band's two branches lie within 1 meV of each other. Near Γ they have no splitting that is linear in k, or one with a coefficient under 0.05 eV Å. The fit gives about 0.010, which is too small to be resolved here.", "Spins at the conduction edge: the band's two branches lie within 1 meV of each other. Near the zone-boundary point k = (0, 0.5, 0) they have no splitting that is linear in k, or one with a coefficient under 0.05 eV Å."]}, "run_times": {"this_property": ["r²SCAN+SOC single point with band energies (72 atoms, 20 k-points, with a search for the band edges over many further k-points): 12 min on 16 vCPUs (AMD EPYC)."]}}